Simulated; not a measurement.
{"formula": "ZrSn(PO4)2", "space_group": "C2/m", "property": "lattice thermal conductivity", "of": {"temperature_K": 300}, "method": {"name": "harmonic phonons by finite displacements in r²SCAN", "program": "Our DFT code for the forces and phonopy 4.13 for the interpolation, with our own scripts for the force constants and sums", "known_error": "In our tests of r²SCAN, 11 of 136 crystals with a measured structure had an imaginary mode, and in 7 crystals whose lowest mode was at 20i to 73i cm⁻¹, VASP's lay within 9 cm⁻¹ of it."}, "notes": ["Wavevectors q are in the reciprocal axes of the conventional cell.", "The values leave out spin–orbit coupling.", "The remaining notes are on the crystal's structure and ground state.", "The gap in r²SCAN is typically 20 to 30% too narrow, by our tests."], "caution": "Some of these results are doubtful; see the notes after them.", "values": {"conductivity_W_per_m_K": null}, "structure": {"cell": {"a": 8.357, "b": 5.371, "c": 7.499, "beta": 89.8}, "sites": [["Zr", "2a", 0, 0, 0], ["Sn", "2c", 0, 0, 0.5], ["P", "4i", 0.356, 0, 0.77], ["O", "4i", 0.2334, 0, 0.923], ["O", "4i", 0.2837, 0, 0.5866], ["O", "8j", 0.0373, 0.2647, 0.2038]], "relaxed_in": "r²SCAN", "starting_structure": "a calculated one from the Alexandria database"}, "ground_state": {"method": "r²SCAN", "program": "our DFT code", "energy_above_hull_meV_per_atom": 59, "magnetic_order": "none"}, "notes_on_the_results": {"notes": ["No conductivity was calculated, since the Boltzmann equation needs every phonon to be real.", "There are imaginary modes at 10 of the 10 wavevectors that were calculated. The lowest calculated mode is 104i cm⁻¹ at q = (0, 1/2, 0). It has 52% of its kinetic energy on O and 37% on Sn. O moves furthest. So the crystal would distort at 0 K, unless zero-point motion prevents it. Heat can make such a structure stable, which harmonic phonons can't show."]}, "run_times": {"this_property": ["Our DFT code, r²SCAN single point, 101 runs: from 10 s (12 atoms, 64 k-points) to 32 s (24 atoms, 32 k-points) on 4 vCPUs (AMD EPYC), summing to 37 min.", "Our DFT code, r²SCAN single point, 41 runs (48 atoms, 16 k-points): 12 to 22 s each on 16 vCPUs (AMD EPYC), summing to 11 min.", "Our DFT code, r²SCAN DFPT permittivity and Born charges with their ground state (12 atoms, 48 k-points, further k-points of its own for the field's response): 15 s on 16 vCPUs (AMD EPYC).", "phonopy, phonon spectrum and thermal properties from given force constants (12 atoms): 4 s on 4 vCPUs (AMD EPYC).", "phonopy, phonon density of states from given force constants (12 atoms): 2 s on 4 vCPUs (AMD EPYC).", "Together these used 5.4 vCPU-hours."]}}